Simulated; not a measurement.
{"formula": "SrAu2(SO4)4", "space_group": "C2/m", "property": "spin–orbit splittings at the band edges", "method": {"name": "r²SCAN with spin–orbit coupling", "program": "dft", "known_error": "In our tests on 11 semiconductors with no atom heavier than tellurium, r²SCAN's split-off energies were typically 5% under the measured ones (in Carrier and Wei, arXiv:cond-mat/0403409), while its gaps are usually too narrow, and its spin splittings have had only one test against measurement (Sakano et al., arXiv:1205.3005)."}, "notes": ["The bands, and so the gap, were made self-consistent with spin–orbit coupling, with no atom moved.", "The crystal has an inversion, which with time reversal keeps every level twofold, so no band's spins are split.", "Coordinates of k are in the reciprocal axes of the conventional cell.", "The remaining notes are on the crystal's structure and ground state.", "In our tests on compounds of Rh, Ir, Pd, Pt or Au with oxygen or a halogen, the gap in r²SCAN was typically 30 to 50% narrower than HSE06's, which may itself be too wide."], "structure": {"cell": {"a": 9.389, "b": 9.043, "c": 8.903, "beta": 111.69}, "sites": [["Sr", "2a", 0, 0, 0], ["Au", "2c", 0, 0, 0.5], ["Au", "2d", 0, 0.5, 0.5], ["S", "8j", 0.1609, 0.2493, 0.7351], ["O", "8j", 0.0186, 0.348, 0.6692], ["O", "8j", 0.1375, 0.1608, 0.8582], ["O", "8j", 0.1642, 0.152, 0.595], ["O", "8j", 0.2009, 0.1639, 0.2181]], "relaxed_in": "r²SCAN", "starting_structure": "a guess, made by putting other elements into another crystal's structure, and relaxing or resizing it with learned potentials"}, "values": {"r²SCAN_gap_without_the_coupling_eV": 2.3, "r²SCAN_gap_with_the_coupling_eV": 2.35, "valence_top_at": "zone-boundary point k = (0, 0, 0.5)", "conduction_bottom_at": "near k = (0, 0.33, 0.5)", "valence_spin_splitting_meV": 0, "valence_spin_splitting_coefficient_α_eV_Å": 0, "conduction_spin_splitting_meV": 0, "conduction_spin_splitting_coefficient_α_eV_Å": 0}, "ground_state": {"method": "r²SCAN", "program": "dft", "energy_above_hull_meV_per_atom": 0, "magnetic_order": "none"}, "notes_on_the_results": {"notes": ["Without the coupling, neither edge is a threefold level that lies clear of the other bands, so no split-off energy is given."]}, "run_times": {"this_property": ["r²SCAN+SOC single point with band energies (23 atoms, 32 k-points, with a search for the band edges over many further k-points): 29 s on 16 vCPUs (AMD EPYC)."]}}